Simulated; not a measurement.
{"formula": "Rb2BaZn3F12", "space_group": "R-3m", "property": "band gap", "method": {"name": "HSE06, without phonons or spin–orbit coupling", "program": "dft", "known_error": "In our tests HSE06 and r²SCAN disagreed on which magnets are half-metals, as on Co₂MnSi and Co₂FeSi, and we have no test of one spin's gap against measurement."}, "notes": ["HSE06 exaggerates a metal's splitting of the spins, and can make a half-metal of one that really has no such gap, or no moments.", "The calculation keeps the crystal's symmetry, so it could miss a gap that needs orbitals or charges to order, or atoms to pair.", "The remaining notes are on the crystal's structure and ground state.", "Without a U, r²SCAN can turn an insulating oxide or halide with moments into a metal.", "r²SCAN can give a metal moments that are too large, or that the real one lacks, and can choose the wrong order."], "caution": "The crystal's structure or ground state is in some doubt; see the notes after the results.", "values": {"band_gap_eV": 0.0, "gap_of_one_spin_eV": 8.18, "sizes_of_the_largest_moments_within_atomic_spheres_μB": {"Zn": 0.21, "F": 0.16}}, "structure": {"cell": {"a": 7.537, "c": 17.052}, "sites": [["Rb", "6c", 0, 0, 0.3927], ["Ba", "3a", 0, 0, 0], ["Zn", "9d", 0.5, 0, 0.5], ["F", "18h", 0.1261, 0.8739, 0.144], ["F", "18h", 0.1421, 0.8579, 0.7254]], "relaxed_in": "r²SCAN", "starting_structure": "a calculated one from the Alexandria database"}, "ground_state": {"method": "r²SCAN", "program": "dft", "energy_above_hull_meV_per_atom": 12, "band_gap_eV": 0.0, "magnetic_order": "ferromagnetic", "kind_of_order_is_decided_in_this_method": false}, "notes_on_the_results": {"notes": ["The bands touch, cross or nearly do, so any gap is under 0.05 eV.", "The band edges aren't followed once the gap has closed, so how far the bands overlap or have crossed is unknown.", "It is a half-metal in HSE06: the majority spin has a gap of 8.18 eV, with the Fermi level about 1.2 eV above the gap's lower edge.", "In r²SCAN it is a half-metal too.", "The remaining notes are on the crystal's structure and ground state.", "The magnetic order is undecided, since the lowest states are too close to rank with confidence.", "The ground state's Fermi level lies about 0.3 eV below a gap of about 6.0 eV, with 2 holes between them for every 18 atoms."]}, "run_times": {"this_property": ["HSE06 single point with band energies (18 atoms, 4×4×4 k-mesh, bands at 5 k-points, spin-polarised): 91 s on 16 vCPUs (Intel Xeon)."]}}